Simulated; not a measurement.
{"material": "rock-salt SrO with 1 Mg for Sr in 16 formula units, stress-free", "wanted": "its energy against competing phases", "series": ["rock-salt MO with 1 Mg for M in 16 formula units, stress-free: M changes", "rock-salt SrO with 1 M for Sr in 16 formula units, stress-free: M changes", "rock-salt SrO with n times 1 Mg for Sr, with its cations in a quasi-random order, stress-free: the share changes"], "method": "Plane-wave PAW DFT in VASP 6.6.1 (a patched build, r10), at 0 K and without spin, in a neutral periodic cell, Sr₁₅MgO₁₆. It has a cutoff of 600 eV, mostly the GW potentials, a correction for Pulay stress, and 16 k-points, moved a quarter of a step off Γ. The learned potential PET-MAD searched for distortions from 34 shaken starts, and PBEsol relaxed its lowest minimum. Each functional relaxed the atoms and the lattice itself, and went on downhill wherever a vibration at Γ was unstable, alone or with a strain, whose stiffness was taken from the learned potential. So only distortions with this cell's period were tried. Each other phase has its own search and relaxations, in a cell and on a k-mesh of its own. HSE06's energies are for the r²SCAN+rVV10 structures, as PBEsol's on a fine k-mesh plus the hybrid's change from it on a coarse one.", "definitions": "A formula unit is that of the undoped host, SrO, with its share of any added or missing atoms. Energies have no zero-point or thermal part, and no surfaces. A cell's framework is the bonds of the cations on Sr's sites, up to 1.3 times each one's mean length. The cell counts as its phase while it keeps most of the ideal framework's bonds, gains few others, and keeps roughly its shape, so it may be tilted, distorted, or rebuilt around a dopant. Coordinations are Hoppe's effective ones. Other compounds of these elements, which weren't tried, may lie lower.", "known_errors": ["Against measurements, where the first method is judged by marks that were set beforehand.", "Whether (Be,Mg)O films grow as rock salt or as wurtzite, in r²SCAN+rVV10, PBEsol, the LDA and HSE06: it's right in 2, 2, 2 and 2 of 2 (mark 100%). That passes.", "No energy of splitting has a check against measurements.", "In four cases, finer k-meshes moved these energies by up to 1.5 meV per formula unit (6% of that difference), and HSE06's by up to 4 meV (1% of that one).", "A doped cell is one arrangement, and not an average over them. So the arrangement, and the cell's shape, can decide the sign of a change, and of a trend with the share.", "The learned potential slightly favours polar forms. Of the first 135 cells that were searched again from another seed, two ended lower, by 1 and 4 meV per formula unit. "], "a_formula_unit_could_split_into": {"rock-salt SrO": 0.937, "rock-salt MgO": 0.063}, "its energy over the compounds into which it could split, in meV per formula unit": {"r²SCAN+rVV10": 100.0, "PBEsol": 86.8, "LDA": 92.6, "HSE06": 96.0, "methods_agree_on_the_sign": "yes"}, "each_phase_in_r²SCAN+rVV10": {"rock-salt": {"space_group": "R3m", "a_b_c_A": [5.11, 5.11, 5.11], "volume_per_formula_unit_A3": 33.35, "mean_bond_A_and_coordination": {"Sr": [2.557, 5.9], "Mg": [2.082, 3.0]}, "framework's_bonds": {"ideal": 96, "lost": 3, "new": 0}, "largest_shift_from_an_ideal_site_A": 0.44, "HSE06_gap_eV": 4.94}, "rock-salt SrO": {"space_group": "Fm-3m", "a_b_c_A": [5.142, 5.142, 5.142], "volume_per_formula_unit_A3": 33.99, "mean_bond_A_and_coordination": {"Sr": [2.571, 6.0]}, "framework's_bonds": {"ideal": 48, "lost": 0, "new": 0}, "largest_shift_from_an_ideal_site_A": 0.0, "HSE06_gap_eV": 4.81}, "rock-salt MgO": {"space_group": "Fm-3m", "a_b_c_A": [4.187, 4.187, 4.187], "volume_per_formula_unit_A3": 18.35, "mean_bond_A_and_coordination": {"Mg": [2.093, 6.0]}, "framework's_bonds": {"ideal": 48, "lost": 0, "new": 0}, "largest_shift_from_an_ideal_site_A": 0.0, "HSE06_gap_eV": 6.66}}, "run_times": ["a search with the learned potential PET-MAD, 3 runs (16 to 32 atoms): 26 to 101 s each on 16 vCPUs (AMD EPYC).", "PBEsol relaxation in VASP, 2 runs (32 atoms): 534 to 700 s each on 32 vCPUs (AMD EPYC).", "PBEsol forces on displaced atoms in VASP, 3 runs (32 atoms): 1,279 to 2,133 s each on 32 vCPUs (AMD EPYC, Intel Xeon).", "r²SCAN+rVV10 relaxation in VASP (32 atoms): 1,214 s on 32 vCPUs (AMD EPYC).", "PBEsol permittivity and Born charges by perturbation theory in VASP, 2 runs (32 atoms): 2,289 to 3,009 s each on 32 vCPUs (AMD EPYC).", "r²SCAN+rVV10 forces on displaced atoms in VASP, 3 runs (32 atoms): 745 to 1,551 s each on 32 vCPUs (AMD EPYC, Intel Xeon).", "r²SCAN+rVV10 relaxation under constant forces in VASP, 6 runs (32 atoms): 1,605 to 2,330 s each on 32 vCPUs (AMD EPYC, Intel Xeon).", "r²SCAN+rVV10 levels on a fine mesh in VASP (32 atoms): 556 s on 32 vCPUs (Intel Xeon).", "PBEsol relaxation under constant forces in VASP, 2 runs (32 atoms): 372 to 428 s each on 32 vCPUs (Intel Xeon).", "PBEsol levels on a fine mesh in VASP, 2 runs (32 atoms): 436 to 1,053 s each on 32 vCPUs (AMD EPYC, Intel Xeon).", "LDA relaxation in VASP (32 atoms): 596 s on 32 vCPUs (AMD EPYC).", "LDA forces on displaced atoms in VASP (32 atoms): 790 s on 32 vCPUs (AMD EPYC).", "LDA permittivity and Born charges by perturbation theory in VASP (32 atoms): 1,738 s on 32 vCPUs (Intel Xeon).", "LDA relaxation under constant forces in VASP, 2 runs (32 atoms): 458 to 512 s each on 32 vCPUs (AMD EPYC, Intel Xeon).", "LDA levels on a fine mesh in VASP (32 atoms): 335 s on 32 vCPUs (Intel Xeon).", "HSE06 single point in VASP, 3 runs (16 to 32 atoms): 140 to 2,466 s each on 32 vCPUs (AMD EPYC).", "dielectric-dependent hybrid single point in VASP (32 atoms): 2,075 s on 32 vCPUs (Intel Xeon).", "PBEsol relaxation in VASP, 4 runs (16 atoms): 27 to 211 s each on 16 vCPUs (AMD EPYC, Intel Xeon).", "PBEsol forces on displaced atoms in VASP, 2 runs (16 atoms): 86 to 356 s each on 16 vCPUs (AMD EPYC).", "r²SCAN+rVV10 relaxation in VASP, 2 runs (16 atoms): 439 to 925 s each on 16 vCPUs (AMD EPYC).", "PBEsol permittivity and Born charges by perturbation theory in VASP, 2 runs (16 atoms): 111 to 752 s each on 16 vCPUs (AMD EPYC, Intel Xeon).", "r²SCAN+rVV10 forces on displaced atoms in VASP, 2 runs (16 atoms): 383 to 888 s each on 16 vCPUs (AMD EPYC).", "LDA relaxation in VASP, 2 runs (16 atoms): 36 to 299 s each on 16 vCPUs (AMD EPYC, Intel Xeon).", "LDA forces on displaced atoms in VASP, 2 runs (16 atoms): 42 to 158 s each on 16 vCPUs (AMD EPYC, Intel Xeon).", "PBEsol levels on a fine mesh in VASP, 2 runs (16 atoms): 38 to 141 s each on 16 vCPUs (Intel Xeon)."]}